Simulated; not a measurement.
{"formula": "Y2Rh4Ga5", "space_group": "Fmmm", "property": "orbital make-up of the electronic states", "method": {"name": "r²SCAN, with Löwdin's projections of the states", "program": "our DFT code", "known_error": "In our tests on 61 crystals, our DFT code and VASP agreed within 0.05 eV on a centre and 1 point on a share nine times in ten, but another choice of orbitals often changes a share by 10 to 60% of itself, and typically moves a centre by 0.1 eV, or by 0.3 for an early metal's d and 0.7 for a metal's p."}, "notes": ["Our DFT code projects the states on free atoms' orbitals, made orthogonal by Löwdin's method, and our own script averages over energy, so counts and shares are approximate.", "A shell's centre is the mean energy of the middle 80% of its filled states, over all its element's atoms, and its marks are the means around their 10% and 90% points. Its count includes its share of the bonds, so a formally empty shell has one too.", "Energies are from the Fermi level, and states are counted down to −12 eV, or −17 for Y 4d, Ga 4s and Ga 4p. A shell may have gaps between its marks, so its centre is a mean and needn't be a level. Weight in a distant band can pull a mark far out, and the centre too.", "Densities of states are of both spins, and are converged to about 5%, except beside narrow peaks and in dips. Those at the Fermi level are averaged over about 0.1 eV, so beside a steep edge they take in its tail.", "The rest of the states lies in shells that aren't named, such as most elements' outer s, or in no orbital, as between the atoms. Most metals' empty p shells aren't projected on, so their neighbours' counts and shares take in part of that weight.", "The d shell of Y is wide enough to take in part of the neighbours' states, so its weight in the filled states and at the Fermi level can be too high."], "values": {"filled_shells": {"Y 4d": {"electrons_per_atom": 1.9, "centre_eV": -2.24, "lower_mark_eV": -6.3, "upper_mark_eV": -0.3}, "Rh 4d": {"electrons_per_atom": 8.4, "centre_eV": -2.54, "lower_mark_eV": -4.3, "upper_mark_eV": -1.0}, "Ga 4s": {"electrons_per_atom": 1.1, "centre_eV": -7.16, "lower_mark_eV": -9.7, "upper_mark_eV": -2.9}, "Ga 4p": {"electrons_per_atom": 2.1, "centre_eV": -3.63, "lower_mark_eV": -7.8, "upper_mark_eV": -0.7}}, "states_at_the_fermi_level_per_eV_per_atom": 0.54, "mean_states_per_eV_per_atom_in_ranges_from_the_fermi_level": {"−1.5 to 0 eV": 0.65, "−0.3 to 0 eV": 0.46, "0 to 0.3 eV": 0.52, "0 to 1.5 eV": 0.44}, "shares_at_the_fermi_level_percent": {"Ga 4p": 36, "Rh 4d": 32, "Y 4d": 25, "Ga 4s": 2, "the rest": 6}, "states_at_the_fermi_level_per_eV_per_atom_of_its_element": {"Y 4d": 0.74, "Rh 4d": 0.47, "Ga 4s": 0.021, "Ga 4p": 0.44}}, "structure": {"cell": {"a": 5.302, "b": 9.488, "c": 15.566}, "sites": [["Y", "8i", 0, 0, 0.3481], ["Rh", "16m", 0, 0.1586, 0.1264], ["Ga", "4a", 0, 0, 0], ["Ga", "8e", 0.25, 0.25, 0], ["Ga", "8f", 0.25, 0.25, 0.25]], "relaxed_in": "r²SCAN", "starting_structure": "a calculated one from the Alexandria database"}, "ground_state": {"method": "r²SCAN", "program": "our DFT code", "energy_above_hull_meV_per_atom": 93, "magnetic_order": "none"}, "notes_on_the_results": {"notes": ["Within 1.5 eV of the Fermi level the density of states, per eV and atom and averaged over about 0.1 eV, is highest (0.93) at −0.85 eV. Within 1.5 eV of the Fermi level it is lowest (0.27) at +0.55 eV."]}, "run_times": {"this_property": ["Our DFT code, r²SCAN single point with density of states (11 atoms, 8×8×8 k-mesh, 15×15×15 k-mesh for the density of states): 55 s on 16 vCPUs (Intel Xeon)."]}}